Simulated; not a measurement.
{"formula": "C5H9N3", "space_group": "P2_1/c", "property": "band gap", "method": {"name": "HSE06, without phonons or spin–orbit coupling, but for the values that name the coupling", "program": "dft", "known_error": "In our tests on crystals of molecules or rare-gas atoms, HSE06's gap was 2 to 4.6 eV narrower than our G₀W₀'s and 3.8 narrower than one measured band gap, though 0.3 above one edge of absorption."}, "notes": ["HSE06's band edges were sought on its k-mesh, at points where the ground state's bands lie at or near their edges, and where its own levels pointed to a narrower gap. So a place that symmetry doesn't fix is usually taken from those bands, and is only rough.", "Coordinates of k are in the reciprocal axes of the conventional cell."], "structure": {"cell": {"a": 6.93, "b": 10.119, "c": 7.235, "beta": 100.66}, "sites": [["C", "4e", 0.0424, 0.0938, 0.284], ["C", "4e", 0.059, 0.2464, 0.2888], ["C", "4e", 0.3541, 0.1469, 0.3638], ["C", "4e", 0.3863, 0.127, 0.8712], ["C", "4e", 0.4097, 0.6921, 0.5691], ["H", "4e", -0.0015, 0.0585, 0.1384], ["H", "4e", 0.0339, 0.7042, 0.8294], ["H", "4e", 0.0248, 0.2126, 0.9195], ["H", "4e", 0.0668, 0.5574, 0.1369], ["H", "4e", 0.3136, 0.6665, 0.6677], ["H", "4e", 0.33, 0.0896, 0.9938], ["H", "4e", 0.3394, 0.6605, 0.4283], ["H", "4e", 0.366, 0.5967, -0.0089], ["H", "4e", 0.3892, 0.0466, 0.7713], ["N", "4e", 0.2407, 0.4549, 0.8658], ["N", "4e", 0.267, 0.2375, 0.786], ["N", "4e", 0.4534, 0.6662, 0.0722]], "relaxed_in": "r²SCAN+rVV10", "starting_structure": "a measured one from the Crystallography Open Database"}, "values": {"band_gap_eV": 6.05, "gap_type": "indirect, but nearly direct", "valence_top_at": "near k = (0.17, 0, 0.32)", "conduction_bottom_at": "Γ", "least_direct_gap_eV": 6.07, "least_direct_gap_at": "Γ", "band_gap_with_spin_orbit_eV": 6.05}, "ground_state": {"method": "r²SCAN+rVV10", "program": "dft", "energy_above_hull_meV_per_atom": 167, "band_gap_eV": 5.04, "magnetic_order": "none"}, "notes_on_the_results": {"notes": ["Spin–orbit coupling doesn't change the gap in r²SCAN on this structure, and so is taken not to change HSE06's.", "The remaining notes are on the crystal's structure and ground state.", "Its volume ends 8% smaller than in the measured structure from which it began. The calculation leaves out thermal and zero-point expansion.", "Another structure of this formula, in space group P2_12_12_1, made of separate C₅H₉N₃ molecules whose atoms are bonded differently, lies 31 meV per atom below the crystal."]}, "run_times": {"this_property": ["HSE06 single point with band energies (68 atoms, 12 k-points, bands at 7 k-points): 17 s on 16 vCPUs (AMD EPYC).", "r²SCAN single point, 2 runs (68 atoms): 6 s (24 k-points) and 15 s (90 k-points) on 16 vCPUs (AMD EPYC).", "r²SCAN single point with band energies, 3 runs (68 atoms, 24 k-points): from 7 s (bands at 11 k-points) to 17 s (bands at 70 k-points) on 16 vCPUs (AMD EPYC), summing to 35 s.", "r²SCAN+SOC single point with band energies (68 atoms, 24 k-points, with a search for the band edges over many further k-points): 19 s on 16 vCPUs (AMD EPYC).", "Together these used 25 vCPU-minutes.", "Of these, the runs added for a study of the band edges with spin–orbit coupling (methods run: r²SCAN, r²SCAN+SOC) used 20 vCPU-minutes.", "A calculation may also rest on runs that weren't added for it."]}}